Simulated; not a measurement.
{"formula": "CaNpF6", "space_group": "Fm-3m", "property": "Mössbauer parameters", "of": {"nucleus": "237Np"}, "method": {"name": "r²SCAN", "program": "dft", "known_error": "In our tests its isomer shifts missed 6 measured ones by 6 mm/s on average, of a range of 92."}, "notes": ["The parameters are for atoms at rest. They are calculated with harder PAW data than usual. Velocities are for the γ ray of 59.54 keV. They are calculated without the U, on the structure and in the magnetic order that r²SCAN+U gave.", "The isomer shift is against NpAl₂, from the density at the nucleus by a straight line that is fitted to the measured shifts of 6 sites. So few sites, of which only one is in a metal, make the known error itself unsure. The one of Np(VI) was missed by 16 mm/s when it was left out of the fit.", "The remaining notes are on the crystal's structure and ground state.", "The ground state's moments on neptunium are the spins alone, without the orbital moments that spin–orbit coupling brings. The real moments on neptunium, and their order, may be quite different, or they may vanish.", "With spin–orbit coupling a gap in r²SCAN+U is usually too narrow, so it needn't be nearer the real one than the gap without.", "r²SCAN+U can choose the wrong magnetic order, or give one to a crystal that really has none."], "caution": "The crystal's structure or ground state is in some doubt; see the notes after the results.", "values": {"sites": {"Np": {"isomer_shift_mm_per_s": -6, "quadrupole_coupling_mm_per_s": 0}}}, "structure": {"cell": {"a": 8.85}, "sites": [["Ca", "4a", 0, 0, 0], ["Np", "4b", 0.5, 0.5, 0.5], ["F", "24e", 0.2544, 0, 0]], "relaxed_in": "r²SCAN+U (U = 1 eV on Np)", "starting_structure": "a calculated one from the Open Quantum Materials Database"}, "ground_state": {"method": "r²SCAN+U", "program": "dft", "energy_above_hull_meV_per_atom": 75, "magnetic_order": "ferromagnetic", "kind_of_order_is_decided_in_this_method": false}, "notes_on_the_results": {"notes": ["No hyperfine field is given, since at Np it usually comes mostly from the 5f electrons' orbital moment, which needs spin–orbit coupling.", "The remaining notes are on the crystal's structure and ground state.", "The crystal lies 75 meV per atom above another structure of this formula, one from our own calculations in space group Pmn2_1.", "The magnetic order is undecided, since the lowest states are too close to rank with confidence.", "The electrons with a U may settle in several states, and this is the lowest that a search found in this cell."]}, "run_times": {"this_property": ["r²SCAN single point, 2 runs (8 atoms, spin-polarised): 10 s (4×4×4 k-mesh) and 13 s (6×6×6 k-mesh) on 4 vCPUs (Intel Xeon).", "r²SCAN single point with electric field gradients (8 atoms, 6×6×6 k-mesh, spin-polarised, 800 eV cutoff): 36 s on 4 vCPUs (Intel Xeon).", "Together these used 3.9 vCPU-minutes."]}}